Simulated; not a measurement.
{"material": "amorphous La₀.₉Hf₀.₁O₁.₅₅ on InAlAs₂", "family": "amorphous insulators on silicon, germanium and other cubic channels", "design": {"channel": "InAlAs2", "host": "La", "guest": "Hf", "share": 0.1, "nitrogen": 0}, "what": "one cell of amorphous La₀.₉Hf₀.₁O₁.₅₅", "formula": "Hf4La32O56", "method": "Quenched from the melt with the learned potential PET-MAD, which also gave the vibrations, and relaxed with its cell in r²SCAN (our DFT code). The gap with vibrations is from one snapshot, so its difference from the gap at rest is noisy. A gap is at Γ. It passes over one filled level for every 20 anions, and up to as many empty ones that are spread over fewer than ten atoms. The optical permittivity is from r²SCAN in VASP.", "check_against_measurements": {"summary": "This method failed its check, against internal photoemission from one group on 12 channels and photoemission from seven groups on silicon. Between channels, a change in the insulator's conduction edge over the channel's valence edge was 0.68 eV off (root mean square), where 0.5 was allowed and predicting no change gives 0.70. A change of insulator was 0.69 eV off for electrons, against 0.64, and 0.87 for holes, against 0.92. Without silica, both were about twice as far off as predicting no change. Against internal photoemission, the conduction edges of insulators other than silica lay 0.5 eV too low on silicon, on average, and 0.5 eV too high on germanium. Barriers for holes were 0.7 eV too high on average, and Al₂O₃'s and HfO₂'s on silicon 0.9 to 2.3 eV too high. Nine of the alloy channels weren't compared, SiGe among them. The channel's gap, which the barrier for electrons subtracts, is unchecked, as are the density, the permittivity and the bonds.", "properties": {}}, "caveats": ["By our own rule, a cell is partly crystallised if its cations' strongest Bragg peak is over half a perfect crystal's. Glassy ones have 0.15 to 0.4 of it, and some lie between.", "The hybrid's gaps of these glasses can miss those of real films by about 2 eV either way. Silica's is 9.9 eV against a measured 8.9 (Afanas'ev and Stesmans, 2000)."], "quench_ps": 13.8, "partly_crystallised": true, "density_g_cm3": 6.402, "optical_permittivity_zz": 4.187, "gap_ev": {"r2scan": 3.878, "hse06": 4.84, "dielectric_dependent_pbe0": 5.478, "dielectric_dependent_pbe0_with_vibrations": 5.162}, "cations": {"Hf": {"anions_around": 5.25, "median_bond_angstrom": 2.054}, "La": {"anions_around": 6.375, "median_bond_angstrom": 2.46}}, "largest_force_left_ev_angstrom": 0.037, "structure_from_learned_potential": {"lattice_angstrom": [[11.56, 0.0, 0.0], [0.0, 11.56, 0.0], [0.0, 0.0, 11.56]], "sites_fractional": [["La", 0.0673, 0.8371, 0.0202], ["La", 0.1599, 0.2267, 0.7716], ["O", 0.754, 0.9516, 0.5021], ["O", 0.9202, 0.5987, 0.349], ["La", 0.495, 0.1563, 0.897], ["O", 0.7872, 0.0907, 0.1161], ["La", 0.4202, 0.8261, 0.213], ["O", 0.8639, 0.7511, 0.0226], ["La", 0.3737, 0.8652, 0.9065], ["La", 0.38, 0.4199, 0.9295], ["O", 0.4183, 0.5135, 0.754], ["O", 0.146, 0.0853, 0.616], ["La", 0.7107, 0.897, 0.0854], ["La", 0.3598, 0.7677, 0.5107], ["O", 0.5879, 0.3926, 0.9704], ["O", 0.6107, 0.4913, 0.2079], ["O", 0.2007, 0.5031, 0.9453], ["Hf", 0.9101, 0.4073, 0.322], ["O", 0.7612, 0.9323, 0.8892], ["O", 0.8698, 0.2267, 0.4052], ["La", 0.6086, 0.5999, 0.0446], ["O", 0.0086, 0.8028, 0.239], ["O", 0.6806, 0.6016, 0.839], ["O", 0.1677, 0.0481, 0.2669], ["O", 0.7457, 0.678, 0.56], ["O", 0.9478, 0.2368, 0.7065], ["O", 0.543, 0.8355, 0.5735], ["O", 0.0567, 0.7504, 0.84], ["La", 0.6895, 0.3023, 0.1382], ["O", 0.5237, 0.4628, 0.4882], ["La", 0.2018, 0.1146, 0.0537], ["La", 0.9457, 0.4341, 0.6341], ["La", 0.348, 0.4073, 0.5911], ["La", 0.6711, 0.6081, 0.3683], ["La", 0.0003, 0.4158, 0.0066], ["Hf", 0.9005, 0.6593, 0.1802], ["O", 0.0405, 0.6127, 0.0874], ["O", 0.8306, 0.3003, 0.9848], ["O", 0.2618, 0.7822, 0.0574], ["La", 0.8636, 0.7008, 0.8243], ["O", 0.1902, 0.9745, 0.8864], ["La", 0.6722, 0.9748, 0.7177], ["La", 0.893, 0.7971, 0.5072], ["O", 0.3772, 0.2378, 0.7029], ["O", 0.5919, 0.9449, 0.2678], ["O", 0.3386, 0.2476, 0.4516], ["O", 0.4863, 0.6954, 0.3526], ["O", 0.6866, 0.1645, 0.7955], ["O", 0.013, 0.6287, 0.6169], ["La", 0.9346, 0.0988, 0.5602], ["La", 0.2288, 0.6027, 0.1354], ["O", 0.27, 0.5937, 0.5589], ["O", 0.3809, 0.0089, 0.067], ["O", 0.4871, 0.99, 0.7911], ["O", 0.0053, 0.2981, 0.2132], ["O", 0.5592, 0.171, 0.0813], ["O", 0.0374, 0.412, 0.4414], ["O", 0.135, 0.8259, 0.4989], ["O", 0.4137, 0.5432, 0.0917], ["Hf", 0.5901, 0.9444, 0.4445], ["O", 0.4012, 0.9514, 0.4077], ["O", 0.7213, 0.4239, 0.639], ["La", 0.6532, 0.2935, 0.4882], ["La", 0.1234, 0.8976, 0.7062], ["La", 0.9343, 0.0993, 0.2423], ["O", 0.154, 0.4083, 0.6883], ["O", 0.916, 0.4992, 0.8325], ["O", 0.565, 0.0953, 0.5228], ["O", 0.7552, 0.4242, 0.3852], ["O", 0.9185, 0.9124, 0.6711], ["La", 0.1197, 0.6067, 0.432], ["O", 0.8606, 0.4844, 0.1611], ["La", 0.45, 0.1202, 0.2371], ["O", 0.7326, 0.7141, 0.2049], ["La", 0.5954, 0.5916, 0.6605], ["O", 0.9787, 0.9751, 0.403], ["O", 0.5646, 0.2695, 0.3059], ["O", 0.5362, 0.7922, 0.0416], ["O", 0.2362, 0.481, 0.3108], ["La", 0.183, 0.6036, 0.7578], ["La", 0.7301, 0.3748, 0.8311], ["La", 0.1786, 0.2803, 0.3341], ["La", 0.3634, 0.0918, 0.5715], ["O", 0.3145, 0.2685, 0.1923], ["Hf", 0.1236, 0.8931, 0.3364], ["O", 0.0608, 0.2288, 0.9447], ["O", 0.3078, 0.2323, 0.9277], ["O", 0.2928, 0.7859, 0.722], ["O", 0.0089, 0.0218, 0.0636], ["La", 0.8807, 0.1164, 0.9261], ["O", 0.2431, 0.7608, 0.3077], ["La", 0.4383, 0.4335, 0.2832]]}, "structure_after_r2scan": {"lattice_angstrom": [[12.002, 0.128, 0.059], [0.128, 11.379, -0.256], [0.059, -0.256, 11.507]], "sites_fractional": [["La", 0.0944, 0.8319, 0.0476], ["La", 0.162, 0.2731, 0.7615], ["O", 0.7453, 0.9315, 0.5247], ["O", 0.9111, 0.6755, 0.3742], ["La", 0.4709, 0.1207, 0.9428], ["O", 0.8011, 0.0715, 0.1113], ["La", 0.4012, 0.8157, 0.2019], ["O", 0.9053, 0.7621, 0.0441], ["La", 0.3712, 0.8438, 0.8968], ["La", 0.419, 0.4165, 0.8651], ["O", 0.4128, 0.5575, 0.7099], ["O", 0.2105, 0.0959, 0.6584], ["La", 0.6896, 0.9049, 0.0985], ["La", 0.3535, 0.7786, 0.525], ["O", 0.5725, 0.2894, 0.9437], ["O", 0.6352, 0.4631, 0.202], ["O", 0.2009, 0.4807, 0.8961], ["Hf", 0.8964, 0.4016, 0.3052], ["O", 0.7629, 0.908, 0.905], ["O", 0.8099, 0.2504, 0.3203], ["La", 0.6, 0.5942, 0.0561], ["O", 0.0101, 0.8561, 0.255], ["O", 0.6084, 0.5234, 0.8561], ["O", 0.1605, 0.0711, 0.289], ["O", 0.7482, 0.7312, 0.692], ["O", 0.9585, 0.265, 0.6723], ["O", 0.5575, 0.7738, 0.5141], ["O", 0.0676, 0.7612, 0.8545], ["La", 0.6827, 0.2499, 0.1324], ["O", 0.5299, 0.4796, 0.4649], ["La", 0.1973, 0.1301, 0.0496], ["La", 0.9322, 0.4518, 0.6089], ["La", 0.345, 0.4369, 0.5516], ["La", 0.6559, 0.6209, 0.3556], ["La", 0.9758, 0.401, 0.002], ["Hf", 0.9053, 0.6853, 0.1982], ["O", 0.0714, 0.6299, 0.1654], ["O", 0.8275, 0.2826, 0.9878], ["O", 0.2806, 0.7371, 0.0477], ["La", 0.8814, 0.7064, 0.8433], ["O", 0.2128, 0.9596, 0.9098], ["La", 0.6778, 0.9354, 0.7364], ["La", 0.9006, 0.799, 0.5444], ["O", 0.3797, 0.3033, 0.6932], ["O", 0.5815, 0.923, 0.284], ["O", 0.3413, 0.2454, 0.4451], ["O", 0.4861, 0.6477, 0.2602], ["O", 0.75, 0.1302, 0.7666], ["O", 0.9858, 0.6433, 0.6501], ["La", 0.8693, 0.1099, 0.5915], ["La", 0.2337, 0.546, 0.0845], ["O", 0.248, 0.6165, 0.5285], ["O", 0.3596, 0.9988, 0.0949], ["O", 0.4876, 0.9796, 0.782], ["O", 0.0143, 0.2909, 0.2035], ["O", 0.5721, 0.0896, 0.1043], ["O", 0.0222, 0.4276, 0.4129], ["O", 0.1038, 0.838, 0.5223], ["O", 0.4244, 0.4999, 0.06], ["Hf", 0.59, 0.9382, 0.452], ["O", 0.4152, 0.9626, 0.4524], ["O", 0.7117, 0.4075, 0.6386], ["La", 0.6523, 0.3105, 0.4583], ["La", 0.1278, 0.9305, 0.7249], ["La", 0.9425, 0.0929, 0.2404], ["O", 0.1472, 0.4299, 0.6413], ["O", 0.8894, 0.4932, 0.8476], ["O", 0.5862, 0.1108, 0.5134], ["O", 0.7855, 0.4696, 0.4249], ["O", 0.9285, 0.9576, 0.7057], ["La", 0.1202, 0.6239, 0.3827], ["O", 0.879, 0.5068, 0.1707], ["La", 0.4289, 0.1097, 0.27], ["O", 0.7332, 0.7136, 0.1945], ["La", 0.6048, 0.5865, 0.6661], ["O", 0.9757, 0.0248, 0.4369], ["O", 0.5491, 0.2606, 0.292], ["O", 0.5297, 0.7893, 0.0305], ["O", 0.2458, 0.4806, 0.2979], ["La", 0.1727, 0.6154, 0.735], ["La", 0.7283, 0.3406, 0.824], ["La", 0.1761, 0.285, 0.3383], ["La", 0.3945, 0.1193, 0.6026], ["O", 0.312, 0.2539, 0.1911], ["Hf", 0.1131, 0.9255, 0.3704], ["O", 0.0557, 0.226, 0.925], ["O", 0.3126, 0.2314, 0.9169], ["O", 0.286, 0.7987, 0.7144], ["O", 0.026, 0.0249, 0.0612], ["La", 0.8904, 0.0836, 0.9235], ["O", 0.2421, 0.8012, 0.3342], ["La", 0.4418, 0.4307, 0.2559]]}, "run_times": ["r²SCAN and HSE06 on the channel's crystal in our DFT code (8 atoms): 322 s on 16 vCPUs (Intel Xeon).", "melt, quench and vibrations of the glass with PET-MAD, 6 runs (92 atoms): 702 to 2,034 s each on 4 vCPUs (AMD EPYC, Intel Xeon).", "r²SCAN relaxation of the glass in our DFT code, 6 runs (92 atoms): 170 to 773 s each on 16 vCPUs (AMD EPYC, Intel Xeon).", "levels of the glass in our DFT code, once with HSE06 and twice with dielectric-dependent PBE0, 6 runs (92 atoms): 469 to 843 s each on 16 vCPUs (AMD EPYC, Intel Xeon).", "melt and quench of the insulator on the channel with PET-MAD, 10 runs (225 atoms): 493 to 1,191 s each on 16 vCPUs (AMD EPYC, Intel Xeon).", "r²SCAN relaxation of the stack in our DFT code, 10 runs (225 atoms): 322 to 785 s each on 16 vCPUs (AMD EPYC, Intel Xeon)."]}